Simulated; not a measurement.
{"formula": "BiNi2Te3", "space_group": "C2/m", "property": "relaxed structure and formation energy", "method": {"name": "r²SCAN+rVV10", "program": "dft", "known_error": "On layered crystals in our tests, it missed measured formation enthalpies by 0.08 eV per atom and volumes by 1.9% on average. Its competing phases and elements may have used any of our builds. Put on one zero, their energies agreed within 0.13 meV per atom in nine of ten, but about one magnetic run in fifty ended in another state."}, "notes": ["A learned potential took the relaxation's first steps, and DFT finished it. No distortion of lower symmetry was looked for, except any that an order of spins or orbitals brings, so the crystal may be unstable against one.", "The values with spin–orbit coupling rest on a further run, with no atom moved. All the others leave it out.", "The hull is built from a list of measured and predicted phases of these elements, in the same method. Most of those were relaxed by a learned potential and then loosely by DFT, which in a few left the potential's cell as it was.", "In our tests the cohesive energies of 22 transition metals missed by 0.4 eV per atom on average, and a compound carries its elements' errors in proportion.", "Without spin–orbit coupling, which lowers free atoms of Tl, Pb, Bi and Po, the cohesive energy is too high.", "The states at the Fermi level are averaged over about 0.1 eV.", "A label such as Ni1 counts that element's sites, in the structure's order."], "structure": {"cell": {"a": 12.873, "b": 3.85, "c": 12.732, "beta": 117.04}, "sites": [["Bi", "4i", 0.1072, 0, 0.2324], ["Ni", "4i", 0.1254, 0, 0.8841], ["Ni", "4i", 0.3701, 0, 0.6132], ["Te", "4i", 0.1509, 0, 0.5266], ["Te", "4i", 0.3525, 0, 0.9745], ["Te", "4i", 0.4101, 0, 0.2608]], "relaxed_in": "r²SCAN+rVV10", "before_relaxation": {"source": "a guess, made by putting other elements into another crystal's structure, and relaxing or resizing it with learned potentials", "space_group": "C2/m", "cell": {"a": 12.787, "b": 3.904, "c": 12.654, "beta": 116.1}, "sites": [["Bi", "4i", 0.1052, 0, 0.2335], ["Ni", "4i", 0.1267, 0, 0.882], ["Ni", "4i", 0.3724, 0, 0.6142], ["Te", "4i", 0.1519, 0, 0.5256], ["Te", "4i", 0.3536, 0, 0.9774], ["Te", "4i", 0.4077, 0, 0.2634]]}}, "values": {"formation_energy_eV_per_atom": -0.224, "energy_above_hull_meV_per_atom": 0, "cohesive_energy_eV_per_atom": 3.54, "band_gap_eV": 0.0, "states_at_fermi_level_per_eV_per_atom": 0.35, "unenhanced_sommerfeld_coefficient_mJ_per_K2_per_mol_of_atoms": 0.83, "density_g_per_cm3": 8.38, "volume_Å3_per_atom": 23.42, "magnetic_order": "none", "formation_energy_with_spin_orbit_eV_per_atom": -0.216, "band_gap_with_spin_orbit_eV": 0.0, "states_at_fermi_level_with_spin_orbit_per_eV_per_atom": 0.39, "dimensions_of_bonding": 2, "is_polar": false, "nearest_neighbours_Å": {"Ni–Te": 2.52, "Bi–Ni": 2.67}, "neighbours": {"Bi": "3 Ni at 2.67 Å and 8 Te at 3.33 to 3.76 Å [2 more Te at 3.93 Å]", "Ni1": "5 Te (4 at 2.56 and 1 at 2.61 Å) and 1 Bi at 2.67 Å", "Ni2": "4 Te (1 at 2.52, 1 at 2.54 and 2 at 2.55 Å) and 2 Bi at 2.67 Å [NiTe₄, with angles of 87, 98, 100 and 169°]", "Te1": "3 Ni (1 at 2.52 and 2 at 2.55 Å)", "Te2": "3 Ni (2 at 2.56 and 1 at 2.61 Å) and 2 Bi at 3.49 Å", "Te3": "3 Ni (1 at 2.54 and 2 at 2.56 Å) and 3 Bi (2 at 3.33 and 1 at 3.75 Å)"}, "shortest_distances_of_other_pairs_Å": {"Ni–Ni": 3.67, "Bi–Bi": 3.85}, "lowest_mixture_of_other_formulas": [{"formula": "NiTe", "space_group": "R3m", "share_of_atoms": 0.556, "formation_energy_eV_per_atom": -0.208, "structure_is_by_analogy": true}, {"formula": "Bi2Te3", "space_group": "R-3m", "share_of_atoms": 0.278, "formation_energy_eV_per_atom": -0.268, "structure_is_from": "the Materials Project"}, {"formula": "BiNiTe", "space_group": "Pmn2_1", "share_of_atoms": 0.167, "formation_energy_eV_per_atom": -0.177, "structure_is_from": "OQMD"}], "energy_above_that_mixture_meV_per_atom": -4}, "notes_on_the_results": {"notes": ["Through its 8 Te, Bi shares faces with 2 Bi and 3 Ni, edges with 2 Bi and 4 Ni, and corners with 4 Bi and 7 Ni. Through its 5 Te, Ni1 shares edges with 4 Bi and 4 Ni, and corners with 4 Bi and 2 Ni (Ni–Te–Ni 104°). Through its 4 Te, Ni2 shares faces with 3 Bi, edges with 2 Ni, and corners with 3 Bi and 4 Ni (Ni–Te–Ni 98 to 104°).", "The strongest bonds, judged by their lengths, form layers, and the shortest contact between those is Bi–Te at 3.49 Å.", "The formation energy is relative to rhombohedral Bi, ferromagnetic fcc Ni and trigonal Te.", "Another structure of this formula, one from Alexandria in space group P-3m1, lies 16 meV per atom above the crystal.", "The relaxed crystal is itself among the listed phases, one built by analogy with a form of Ni₂Te₃Se.", "No lower state came from starting with parallel or opposed spins."]}, "run_times": {"relaxation_and_ground_state": ["The learned potential PET-OMat, first guess at the structure, which DFT may not use (12 atoms): 9 s on 4 vCPUs (AMD EPYC).", "r²SCAN+rVV10 single point (12 atoms, 36 k-points, spin-polarised): 27 s on 4 vCPUs (Intel Xeon).", "r²SCAN+rVV10 single point, 17 runs (light settings): from 6 s (12 atoms, 135 k-points) to 45 s (24 atoms, 72 k-points, spin-polarised) on 16 vCPUs, summing to 5.9 min.", "r²SCAN+rVV10 relaxation, 2 runs (12 atoms): 29 s (392 k-points, 5 steps) and 32 s (180 k-points, 7 steps) on 16 vCPUs (AMD EPYC).", "r²SCAN+rVV10 single point with band energies (12 atoms, 180 k-points, bands at 225 k-points): 26 s on 16 vCPUs (AMD EPYC).", "r²SCAN+rVV10 single point with density of states (12 atoms, 100 k-points, 800-point k-mesh for the density of states): 16 s on 16 vCPUs (AMD EPYC).", "r²SCAN+rVV10+SOC single point with density of states (12 atoms, 100 k-points, 800-point k-mesh for the density of states): 81 s on 16 vCPUs (AMD EPYC).", "Together these used 2.4 vCPU-hours."]}}